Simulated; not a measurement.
{"formula": "C14H17NO2", "space_group": "P2_1", "property": "band gap", "method": {"name": "HSE06, without phonons or spin–orbit coupling, but for the values that name the coupling", "program": "dft", "known_error": "In our tests on crystals of molecules or rare-gas atoms, HSE06's gap was 2 to 4.6 eV narrower than our G₀W₀'s and 3.8 narrower than one measured band gap, though 0.3 above one edge of absorption."}, "notes": ["Coordinates of k are in the reciprocal axes of the conventional cell."], "structure": {"cell": {"a": 7.61, "b": 7.831, "c": 9.927, "beta": 109.87}, "sites": [["C", "2a", -0.0007, 0, 0.3643], ["C", "2a", 0.0189, 0.5457, 0.7891], ["C", "2a", 0.0275, 0.8683, 0.785], ["C", "2a", 0.1458, 0.7055, 0.8222], ["C", "2a", 0.1748, 0.5731, 0.6169], ["C", "2a", 0.2014, 0.7056, 0.0854], ["C", "2a", 0.2774, 0.7126, 0.9757], ["C", "2a", 0.3137, 0.7161, 0.2282], ["C", "2a", 0.4196, 0.7903, 0.7521], ["C", "2a", 0.4181, 0.2432, 0.8454], ["C", "2a", 0.4411, 0.2331, 0.1045], ["C", "2a", 0.4709, 0.7295, 0.0103], ["C", "2a", 0.4943, 0.237, 0.7368], ["C", "2a", 0.5027, 0.7964, 0.6327], ["H", "2a", 0.009, 0.8633, 0.3877], ["H", "2a", 0.0519, 0.3827, 0.1425], ["H", "2a", 0.0699, 0.3641, 0.3248], ["H", "2a", 0.0514, 0.6901, 0.0577], ["H", "2a", 0.0879, 0.4434, 0.8627], ["H", "2a", 0.1159, 0.0709, 0.1993], ["H", "2a", 0.122, 0.0609, 0.4415], ["H", "2a", 0.1156, 0.9815, 0.7969], ["H", "2a", 0.2528, 0.7061, 0.3121], ["H", "2a", 0.2682, 0.2577, 0.8184], ["H", "2a", 0.3219, 0.3208, 0.0735], ["H", "2a", 0.3778, 0.9217, 0.7643], ["H", "2a", 0.3957, 0.8406, 0.5337], ["H", "2a", 0.3887, 0.1059, 0.1178], ["H", "2a", 0.3867, 0.3923, 0.3367], ["H", "2a", 0.4054, 0.2459, 0.6255], ["H", "2a", 0.4762, 0.5668, 0.5682], ["O", "2a", 0.2325, 0.5358, 0.5182], ["O", "2a", 0.4159, 0.1414, 0.3893], ["N", "2a", 0.2519, 0.6853, 0.7234]], "relaxed_in": "r²SCAN+rVV10", "starting_structure": "a measured one from the Crystallography Open Database"}, "values": {"band_gap_eV": 5.35, "gap_type": "direct", "valence_top_at": "zone-boundary point k = (0.5, 0, −0.5)", "conduction_bottom_at": "zone-boundary point k = (0.5, 0, −0.5)", "least_direct_gap_eV": 5.35, "band_gap_with_spin_orbit_eV": 5.35}, "ground_state": {"method": "r²SCAN+rVV10", "program": "dft", "energy_above_hull_meV_per_atom": 131, "band_gap_eV": 4.43, "magnetic_order": "none"}, "notes_on_the_results": {"notes": ["Spin–orbit coupling doesn't change the gap in r²SCAN on this structure, and so is taken not to change HSE06's."]}, "run_times": {"this_property": ["HSE06 single point with band energies (68 atoms, 12 k-points, bands at 6 k-points): 42 s on 16 vCPUs (AMD EPYC).", "r²SCAN single point, 2 runs (68 atoms): 14 s (3×3×3 k-mesh) and 20 s (72 k-points) on 16 vCPUs.", "r²SCAN single point with band energies, 2 runs (68 atoms, 3×3×3 k-mesh): 17 s (bands at 30 k-points) and 24 s (bands at 56 k-points) on 16 vCPUs (AMD EPYC).", "r²SCAN+SOC single point with band energies (68 atoms, 3×3×3 k-mesh, with a search for the band edges over many further k-points): 2.0 min on 16 vCPUs (AMD EPYC).", "Together these used 63 vCPU-minutes.", "Of these, the runs added for a study of the band edges with spin–orbit coupling (methods run: r²SCAN, r²SCAN+SOC) used 52 vCPU-minutes.", "A calculation may also rest on runs that weren't added for it."]}}